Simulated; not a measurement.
{"formula": "Y3Mg3CuAgAu", "space_group": "P-6", "property": "electric field gradients and quadrupole couplings", "method": {"name": "r²SCAN", "program": "dft", "known_error": "These runs use's own PAW data, which differ from the ground state's."}, "notes": ["The gradients are for atoms at rest. Vzz is the tensor's principal value of largest size. A coupling is the size of eQVzz/h, for the isotope's tabulated quadrupole moment Q (Stone, IAEA, INDC(NDS)-0833, 2021).", "Spin–orbit coupling is left out, which can move the gradients at and beside Au. In our tests it moved some heavy elements' by next to nothing, and Bi's in Bi₂Se₃ by over half."], "caution": "Some of these results are doubtful; see the notes after them.", "structure": {"cell": {"a": 7.587, "c": 4.063}, "sites": [["Y", "3j", 0.4126, 0.007, 0], ["Mg", "3k", 0.2383, 0.2378, 0.5], ["Cu", "1a", 0, 0, 0], ["Ag", "1d", "1/3", "2/3", 0.5], ["Au", "1f", "2/3", "1/3", 0.5]], "relaxed_in": "r²SCAN", "starting_structure": "a calculated one from the Open Quantum Materials Database"}, "values": {"sites": {"Y": {"Vzz_1e21_V_per_m2": 3.13, "asymmetry": 0.36}, "Mg": {"Vzz_1e21_V_per_m2": -0.31, "asymmetry": 0.04, "isotope": "25Mg", "quadrupole_coupling_size_MHz": 1.49, "highest_NQR_line_MHz": 0.446}, "Cu": {"Vzz_1e21_V_per_m2": null}, "Ag": {"Vzz_1e21_V_per_m2": 4.26, "asymmetry": 0.0}, "Au": {"Vzz_1e21_V_per_m2": 18.1, "asymmetry": 0.0, "Vzz_axis": "along c", "isotope": "197Au", "quadrupole_coupling_size_MHz": 239, "highest_NQR_line_MHz": 119}}}, "ground_state": {"method": "r²SCAN", "program": "dft", "energy_above_hull_meV_per_atom": 0, "magnetic_order": "none"}, "notes_on_the_results": {"notes": ["In 10²¹ V/m², Vzz comes out as +0.52 (asymmetry 0.00) at Cu. That isn't given as a value, since it changes much with the k-points.", "By Löwdin's projections in the DFT code, Au's d orbitals hold 9.60 electrons, and dxy + dx²−y² − (dxz + dyz)/2 − dz² is +0.02, with z along the axis of Vzz. These counts move charge from anions to cations, so they compare only between sites with like neighbours, and to about 0.03 electron. A positive imbalance makes Vzz more positive, but uneven p orbitals, which aren't counted, often outweigh it.", "The gradient at Au is less sure than the known error says. Those of linear gold(I) were 11 to 38% too small, and those of square-planar gold(III) up to 1.9 mm/s off, most of all where the measured one is near zero.", "At Y, Mg and Ag, a coarser mesh of k-points may change the gradient by up to a quarter, or by 0.04 × 10²¹ V/m² where it is small."]}, "run_times": {"this_property": ["r²SCAN single point with electric field gradients (9 atoms, 2,420 k-points): 91 s on 4 vCPUs (Intel Xeon).", "r²SCAN single point with electric field gradients on a coarser k-mesh as a check (9 atoms, 1,200 k-points): 3.1 min on 4 vCPUs (Intel Xeon).", "r²SCAN single point (9 atoms, 588 k-points): 45 s on 4 vCPUs (AMD EPYC).", "Together these used 22 vCPU-minutes."]}}